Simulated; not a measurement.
{"material": "amorphous SiO₂/largely crystalline HfO₂ with an oxide layer of 75% Ho and 25% Gd", "family": "dipole layers between amorphous silica and largely crystalline hafnia", "design": {"dopant": "Ho", "codopant": "Gd", "share": 25}, "added_cations_1e14_per_cm2": {"Gd": 1.81, "Ho": 5.44}, "method": "Learned potentials made this structure. NEP89 quenched the two films, and PET-MAD relaxed them, and then, with every mass set to 25 u, melted the middle of the stack at 5000 K, held it at 3200 K for 4.5 ps, cooled it to 1400 K in 9 ps and then to 100 K, and relaxed it. r²SCAN in VASP at 420 eV (PAW, Γ point, dipole correction) then relaxed it for up to 12 steps, towards 0.12 eV/Å. Atoms tagged 0 stayed where the potentials put them, and those tagged 2 moved as one body. A threshold shift is the vacuum step of a blank, which is the same stack with a layer of HfO₂, less this stack's. The learned potential is poor for open 4f shells, so it melted Y in place of Gd, and only the DFT relaxation tells the two apart. There Gd is trivalent, with its 4f electrons held in the core, so their levels are left out of the gap. The learned potential is poor for open 4f shells, so it melted Y in place of Ho, and only the DFT relaxation tells the two apart. There Ho is trivalent, with its 4f electrons held in the core, so their levels are left out of the gap. Our DFT code has no PAW file of Eu, Gd or Yb with 4f in the core, so VASP calculated these cells. The undoped ones are our DFT code's.", "check_against_measurements": "This method missed its check: for six elements, differences between mean shifts were 0.32 V off, where 0.25 was allowed and predicting no change gives 0.44. That supports a large change's direction, and not its size. The other quantities are unchecked. Measured with Gd alone, in other stacks: about −0.35 V from a cap of unknown dose, though +0.11 V without the gate's silicon overlayer (Caraveo-Frescas et al., Applied Physics Letters, 2012). No measured shift was compared for Ho.", "limits": "There is no silicon channel, gate metal or fixed charge, and the layer was put at the interface by hand. The potentials have no explicit long-range electrostatics. PET-MAD's energies favour large dipoles more than r²SCAN's do, so it probably exaggerates differences between layers. The slab's free faces can set its gap. The melt's height is fixed by an assumed volume for each oxide, which the added thickness mostly repeats.", "note": "This is one small glass. Its step scatters from glass to glass by 0.6 to 1.2 V, depending on the layer, so only the mean of many is a prediction. A state's shares are of its weight inside VASP's PAW spheres, and another division would give other shares.", "caution": "Some of these results are doubtful; see the notes after them.", "zero_of_the_shifts": "The blank only adds HfO₂ to HfO₂, which should shift nothing, yet its vacuum step lies 0.26 ± 0.05 V from that of the stack with no layer, for an unknown cause. So the zero of these shifts is unsure by about that much, and those from the blank were mostly more negative than the measured ones. This layer's mean shift is negative from the blank and positive from the stack with no layer, so the calculation doesn't show which way it moves a threshold.", "threshold_shift_of_all_cells_V": {"mean": -0.245, "standard_error": 0.076, "cells": 127, "mean_from_the_stack_with_no_layer": 0.015}, "r2SCAN": {"vacuum_step_hafnia_less_silica_eV": -2.281, "slab_gap_eV": 3.681, "highest_filled_state_shares": {"O": 0.95, "Si": 0.01, "Hf": 0.01, "Ho": 0.03, "Gd": 0.0}, "lowest_empty_state_shares": {"O": 0.14, "Si": 0.0, "Hf": 0.86, "Ho": 0.0, "Gd": 0.0}, "threshold_shift_V": 1.015, "largest_force_left_eV_per_angstrom": 0.099, "dopants": {"Gd": {"effective_coordination_number": 5.26, "oxygen_bond_angstrom": 2.299, "share_of_its_oxygens_on_Si": 0.91, "share_of_its_oxygens_on_Hf": 0.18}, "Ho": {"effective_coordination_number": 5.61, "oxygen_bond_angstrom": 2.27, "share_of_its_oxygens_on_Si": 0.45, "share_of_its_oxygens_on_Hf": 0.74}}, "Si_O_Si_bridges": 37, "oxygens_on_one_Si": 23, "O_O_bonds": 0}, "structure_from_the_learned_potentials": {"cell_angstrom": [10.5, 10.5, 29.0], "elements": "O O Si O O O O O O Si Si O Si Si Si O O O Si O O O Si O O O Si Si O O Si O O O Si O Si O O Si O O O O O Si O Si O Si Si O O Si Si Si O O O O O Si O O O O Si Si O O O O Hf O O Hf Hf O O Hf O O O Hf O O O O O O O O O Hf O O O Hf Hf O O Hf O Hf O O Hf O Hf O Hf O O O Hf O Hf Hf O O O O O Hf Hf O Hf Hf Hf Hf O O O O O O Hf O O O O Hf O O Ho O O Gd O Ho O O O Ho Ho O Ho Gd O O O O O Ho", "tags": "01111011100000101111101111100001011011100010001001100011011011101101010121122121111122211211222211222111122221212111122222112112111111221122222211111111111111111111", "positions_angstrom": [[4.499, 5.243, 8.006], [2.103, 2.824, 9.64], [4.812, 2.053, 12.91], [6.122, 8.387, 11.989], [3.494, 8.089, 11.802], [5.368, 9.921, 7.836], [6.34, 5.044, 16.025], [10.405, 10.256, 10.15], [7.949, 6.376, 11.121], [0.792, 3.009, 8.656], [7.914, 2.068, 6.382], [8.447, 5.785, 8.515], [2.76, 0.124, 5.642], [0.438, 2.083, 5.871], [9.01, 6.343, 9.91], [2.792, 8.955, 5.228], [3.862, 1.297, 14.073], [10.153, 5.38, 10.62], [3.221, 6.425, 16.349], [9.541, 7.834, 9.483], [1.648, 6.294, 16.046], [0.823, 3.657, 5.487], [4.971, 7.385, 11.576], [5.912, 1.273, 9.785], [10.146, 8.061, 11.989], [7.417, 3.143, 11.26], [3.032, 3.622, 10.771], [3.788, 9.513, 8.029], [1.086, 4.467, 7.937], [6.609, 2.054, 5.377], [2.963, 7.455, 6.059], [2.71, 5.408, 10.155], [4.731, 3.863, 5.752], [6.019, 1.149, 12.353], [4.263, 5.459, 9.577], [4.02, 1.155, 5.223], [4.065, 0.982, 15.731], [2.145, 10.362, 11.81], [5.018, 6.819, 10.023], [8.201, 5.135, 7.058], [9.337, 1.757, 5.629], [6.716, 5.608, 6.489], [10.085, 1.543, 12.12], [8.079, 3.522, 7.086], [2.84, 0.066, 7.261], [6.01, 0.874, 8.251], [3.711, 2.27, 11.733], [5.057, 2.26, 5.909], [9.622, 5.495, 6.288], [9.676, 1.14, 10.551], [6.864, 1.665, 11.036], [3.342, 8.028, 7.536], [1.396, 0.926, 5.181], [5.08, 5.308, 6.476], [2.706, 9.195, 10.904], [7.448, 6.068, 16.616], [7.493, 1.018, 7.572], [1.511, 8.208, 10.306], [8.295, 2.084, 14.091], [1.676, 6.366, 6.076], [4.582, 4.023, 10.294], [9.348, 0.973, 13.591], [10.059, 2.44, 9.636], [4.261, 6.503, 5.678], [3.555, 9.667, 9.618], [1.639, 3.491, 16.231], [0.707, 5.04, 6.425], [10.46, 8.671, 10.522], [0.707, 1.94, 7.453], [1.994, 3.915, 12.045], [5.08, 1.998, 7.522], [8.141, 0.704, 10.702], [9.069, 4.867, 22.28], [8.952, 2.27, 19.957], [7.101, 10.138, 18.057], [3.817, 2.28, 23.385], [7.317, 2.281, 23.387], [9.663, 3.193, 16.3], [5.566, 6.229, 23.76], [0.457, 1.619, 16.408], [0.155, 8.082, 17.925], [5.642, 2.342, 19.729], [4.037, 5.976, 15.081], [5.597, 5.247, 14.065], [0.313, 9.003, 22.004], [9.07, 3.424, 23.809], [3.817, 9.002, 22.001], [3.603, 5.437, 17.733], [10.493, 5.106, 13.639], [3.821, 6.281, 21.801], [9.119, 0.326, 16.457], [0.606, 2.598, 18.501], [7.312, 9.001, 22.002], [9.062, 10.115, 22.287], [7.315, 6.282, 21.801], [9.063, 0.981, 23.759], [3.402, 2.674, 18.65], [0.1, 6.715, 19.491], [5.565, 10.119, 22.29], [7.322, 3.752, 21.993], [2.066, 3.422, 23.803], [0.161, 4.953, 15.597], [2.064, 0.161, 20.096], [4.027, 1.05, 19.732], [9.132, 10.263, 19.918], [0.318, 6.283, 21.8], [5.57, 4.869, 22.278], [5.566, 0.984, 23.766], [0.314, 7.526, 23.39], [7.338, 2.431, 17.826], [3.816, 7.527, 23.39], [7.023, 7.643, 16.753], [9.061, 8.67, 23.814], [2.537, 0.694, 16.267], [2.027, 4.01, 18.186], [2.113, 7.583, 19.585], [7.162, 6.539, 19.775], [0.316, 2.279, 23.384], [2.065, 6.227, 23.756], [3.82, 3.751, 21.991], [2.066, 0.98, 23.757], [0.313, 1.032, 21.8], [8.698, 7.738, 19.359], [7.221, 1.15, 19.609], [7.312, 7.526, 23.391], [5.474, 5.182, 20.117], [0.171, 1.146, 19.784], [2.065, 10.114, 22.285], [9.148, 9.415, 17.998], [3.764, 6.412, 19.717], [0.32, 5.252, 18.169], [9.038, 5.3, 20.177], [0.408, 0.137, 18.01], [2.256, 4.981, 20.082], [3.823, 1.032, 21.802], [2.065, 8.67, 23.812], [5.514, 8.955, 17.46], [4.812, 6.055, 12.47], [7.313, 1.032, 21.803], [0.318, 3.752, 21.99], [5.562, 8.673, 23.819], [2.069, 4.866, 22.278], [9.066, 6.229, 23.758], [5.568, 3.426, 23.805], [5.449, 3.673, 17.941], [5.218, 10.267, 15.85], [4.964, 2.21, 16.327], [1.331, 6.046, 11.814], [4.1, 10.142, 18.311], [8.608, 4.562, 12.321], [8.726, 10.013, 13.546], [5.402, 3.362, 13.619], [8.975, 5.914, 16.158], [8.031, 8.006, 12.77], [7.263, 1.338, 15.904], [7.354, 5.365, 18.155], [9.053, 3.808, 18.424], [1.809, 1.671, 12.783], [3.662, 7.896, 16.933], [7.436, 5.951, 13.663], [5.662, 10.387, 20.283], [0.306, 1.169, 14.432], [5.46, 7.604, 19.151], [2.12, 9.23, 18.047]]}, "structure_after_r2SCAN": {"cell_angstrom": [10.5, 10.5, 29.0], "elements": "O O Si O O O O O O Si Si O Si Si Si O O O Si O O O Si O O O Si Si O O Si O O O Si O Si O O Si O O O O O Si O Si O Si Si O O Si Si Si O O O O O Si O O O O Si Si O O O O Hf O O Hf Hf O O Hf O O O Hf O O O O O O O O O Hf O O O Hf Hf O O Hf O Hf O O Hf O Hf O Hf O O O Hf O Hf Hf O O O O O Hf Hf O Hf Hf Hf Hf O O O O O O Hf O O O O Hf O O Ho O O Gd O Ho O O O Ho Ho O Ho Gd O O O O O Ho", "tags": "01111011100000101111101111100001011011100010001001100011011011101101010121122121111122211211222211222111122221212111122222112112111111221122222211111111111111111111", "positions_angstrom": [[4.499, 5.243, 8.006], [2.084, 2.845, 9.676], [4.826, 2.251, 12.868], [6.012, 8.506, 11.98], [3.374, 8.098, 11.774], [5.368, 9.921, 7.836], [6.41, 5.116, 15.927], [10.383, 10.386, 10.036], [7.897, 6.55, 11.072], [0.792, 3.009, 8.656], [7.914, 2.068, 6.382], [8.447, 5.785, 8.515], [2.76, 0.124, 5.642], [0.438, 2.083, 5.871], [8.97, 6.462, 9.865], [2.792, 8.955, 5.228], [3.856, 1.553, 14.044], [10.1, 5.532, 10.641], [3.261, 6.823, 16.252], [9.505, 7.931, 9.381], [1.714, 6.609, 15.87], [0.823, 3.657, 5.487], [4.893, 7.474, 11.533], [5.925, 1.333, 9.779], [9.993, 8.312, 11.904], [7.48, 3.254, 11.207], [3.029, 3.727, 10.736], [3.788, 9.513, 8.029], [1.086, 4.467, 7.937], [6.609, 2.054, 5.377], [2.963, 7.455, 6.059], [2.684, 5.459, 10.085], [4.731, 3.863, 5.752], [6.036, 1.327, 12.355], [4.252, 5.548, 9.548], [4.02, 1.155, 5.223], [4.069, 1.299, 15.691], [2.12, 10.425, 11.792], [4.961, 6.938, 9.975], [8.201, 5.135, 7.058], [9.337, 1.757, 5.629], [6.716, 5.608, 6.489], [10.073, 1.606, 12.097], [8.079, 3.522, 7.086], [2.84, 0.066, 7.261], [6.01, 0.874, 8.251], [3.727, 2.387, 11.685], [5.057, 2.26, 5.909], [9.622, 5.495, 6.288], [9.647, 1.234, 10.527], [6.875, 1.785, 11.01], [3.342, 8.028, 7.536], [1.396, 0.926, 5.181], [5.08, 5.308, 6.476], [2.649, 9.25, 10.873], [7.381, 6.308, 16.47], [7.493, 1.018, 7.572], [1.432, 8.302, 10.266], [8.313, 2.33, 14.042], [1.676, 6.366, 6.076], [4.594, 4.142, 10.312], [9.327, 1.158, 13.585], [10.026, 2.532, 9.62], [4.261, 6.503, 5.678], [3.548, 9.684, 9.619], [1.647, 3.85, 16.16], [0.707, 5.04, 6.425], [10.386, 8.807, 10.422], [0.707, 1.94, 7.453], [2.01, 4.041, 12.031], [5.08, 1.998, 7.522], [8.126, 0.768, 10.729], [9.095, 5.332, 22.153], [8.957, 2.667, 19.824], [7.134, 10.436, 17.937], [3.844, 2.745, 23.258], [7.344, 2.746, 23.26], [9.69, 3.578, 16.236], [5.593, 6.694, 23.633], [0.481, 2.0, 16.328], [0.202, 8.518, 17.833], [5.666, 2.734, 19.618], [4.217, 6.428, 15.067], [5.588, 5.458, 14.014], [0.34, 9.468, 21.877], [9.096, 3.89, 23.682], [3.843, 9.468, 21.874], [3.625, 5.838, 17.64], [10.45, 5.344, 13.593], [3.848, 6.746, 21.675], [9.123, 0.77, 16.439], [0.621, 3.065, 18.465], [7.338, 9.466, 21.875], [9.088, 10.58, 22.16], [7.342, 6.748, 21.675], [9.089, 1.446, 23.633], [3.407, 3.088, 18.573], [0.126, 7.123, 19.338], [5.591, 10.584, 22.163], [7.348, 4.217, 21.867], [2.093, 3.887, 23.676], [0.152, 5.317, 15.533], [2.092, 0.593, 19.996], [4.052, 1.454, 19.61], [9.161, 10.678, 19.838], [0.344, 6.748, 21.673], [5.596, 5.334, 22.152], [5.592, 1.449, 23.639], [0.34, 7.991, 23.263], [7.352, 2.779, 17.738], [3.842, 7.992, 23.263], [6.764, 7.821, 16.52], [9.088, 9.136, 23.687], [2.538, 1.036, 16.236], [2.051, 4.423, 18.085], [2.137, 7.994, 19.472], [7.179, 6.921, 19.637], [0.342, 2.744, 23.257], [2.091, 6.692, 23.629], [3.846, 4.216, 21.865], [2.092, 1.445, 23.63], [0.34, 1.497, 21.674], [8.685, 8.129, 19.156], [7.241, 1.54, 19.475], [7.338, 7.992, 23.264], [5.491, 5.615, 20.033], [0.193, 1.584, 19.675], [2.091, 10.579, 22.158], [9.2, 9.85, 17.93], [3.785, 6.834, 19.592], [0.338, 5.676, 18.019], [9.061, 5.732, 20.048], [0.445, 0.573, 17.934], [2.262, 5.415, 19.97], [3.85, 1.497, 21.676], [2.092, 9.135, 23.686], [5.525, 9.283, 17.336], [4.749, 6.119, 12.393], [7.339, 1.498, 21.676], [0.344, 4.217, 21.863], [5.589, 9.138, 23.692], [2.096, 5.331, 22.152], [9.092, 6.694, 23.631], [5.594, 3.892, 23.678], [5.464, 4.014, 17.844], [5.231, 10.596, 15.769], [4.955, 2.526, 16.299], [1.35, 6.185, 11.788], [4.146, 10.522, 18.222], [8.557, 4.773, 12.268], [8.668, 10.208, 13.624], [5.418, 3.568, 13.563], [8.936, 6.258, 16.073], [7.95, 8.223, 12.717], [7.249, 1.684, 15.829], [7.318, 5.706, 18.055], [9.056, 4.198, 18.309], [1.806, 1.786, 12.724], [3.619, 8.302, 16.871], [7.389, 6.179, 13.608], [5.695, 10.81, 20.17], [0.288, 1.403, 14.427], [5.479, 7.995, 19.053], [2.152, 9.669, 17.97]]}, "notes_on_the_results": {"known_limit": "Where our DFT code holds a lanthanide's 4f shell in the core, it uses pslibrary's PAW files with an added f projector. That projector was set by agreement with VASP, so a repeat in VASP isn't wholly independent. "}, "run_times": ["melt and quench of 2 cells with the learned potential PET-MAD, 64 runs (164 atoms): 2,476 to 5,236 s each on 4 vCPUs (AMD EPYC, Intel Xeon).", "r²SCAN relaxation in VASP, 128 runs (164 atoms): 1,748 to 6,874 s each on 16 vCPUs (AMD EPYC, Intel Xeon).", "HSE06 single point in VASP, 4 runs (164 atoms): 1,313 to 2,103 s each on 16 vCPUs (AMD EPYC, Intel Xeon)."]}